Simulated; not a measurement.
{"formula": "NpGe3", "space_group": "Pm-3m", "property": "Bader charges", "method": {"name": "r²SCAN, with Bader's analysis of the density", "program": "our DFT code", "known_error": "In our tests on over 100 crystals, our DFT code's and VASP's mean charges of an element differed by 0.01 e in the median, and by about 0.3 e at most, in perchlorates, where our DFT code's match a calculation with all the electrons."}, "notes": ["A Bader charge is not an oxidation state: in a salt it's usually smaller, and in an alloy it also counts how the atoms share the space.", "Our own script averages the atoms' charges, and gives any maximum of the density on a bond between two like atoms of a non-metal or metalloid to those atoms.", "Electrons between the atoms, as in an electride, count as an atom's unless the density has a maximum there.", "The values leave out spin–orbit coupling.", "The remaining notes are on the crystal's structure and ground state.", "A partly filled 5f shell has several states in r²SCAN, and a calculation can end in one that is up to 0.1 eV per atom above the lowest, with another gap and another ranking of the magnetic orders. In our tests, r²SCAN's volumes for metals with moments on uranium, plutonium or americium ran from 6% too small to 15% too large.", "The ground state's moments on neptunium are the spins alone, without the orbital moments that spin–orbit coupling brings. The real moments on neptunium, and their order, may be quite different, and in many such metals they vanish.", "DFT can miss strong correlation in the 5f bands of neptunium, so the real states at the Fermi level may be quite different.", "r²SCAN can give a metal moments that are too large, or that the real one lacks, and can choose the wrong order."], "caution": "The crystal's structure or ground state is in some doubt; see the notes after the results.", "structure": {"cell": {"a": 4.253}, "sites": [["Np", "1a", 0, 0, 0], ["Ge", "3c", 0, 0.5, 0.5]], "relaxed_in": "r²SCAN", "starting_structure": "a calculated one from the Materials Project"}, "values": {"mean_charges_e": {"Np": 1.28, "Ge": -0.43}, "mean_basin_volumes_Å3": {"Np": 19.5, "Ge": 19.1}}, "ground_state": {"method": "r²SCAN", "program": "our DFT code", "energy_above_hull_meV_per_atom": 42, "magnetic_order": "antiferromagnetic"}, "notes_on_the_results": {"notes": ["The remaining notes are on the crystal's structure and ground state.", "In its magnetic order, a distortion strains the crystal by up to 1.3%, which is averaged out in the structure that is given."]}, "run_times": {"this_property": ["Our DFT code, r²SCAN single point with Bader charges (8 atoms, 576 k-points, spin-polarised): 29 s on 4 vCPUs (AMD EPYC)."]}}